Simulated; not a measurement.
{"material": "Pb(001) on Mo₂C(101) (ζ-Fe₂N structure)", "family": "metal films on conducting carbides and nitrides", "design": {"metal": "Pb(001)", "substrate": "Mo2C(101)"}, "interface": "Pb(001) on Mo₂C(101) (ζ-Fe₂N structure)", "metal_structure": "fcc", "model": "A clean film on a clean face, at 0 K. It is strained to a common cell with at least six of its atoms to a layer, and never to a smaller one or a multiple of that, even where the two lattices match, so it usually meets the face at many different sites. The work of adhesion is the work to part them, or twice the metal's surface energy if that is less. The contact angle follows from it by the Young–Dupré equation.", "method": "r²SCAN+rVV10 with PAW, in the DFT code. The learned potential PET-MAD searched for the face's reconstruction and the film's placing, and DFT relaxed the lowest that it found, with the ceramic's lower half held and the film's outer layers rigid. There is no dipole correction. The search had left different reconstructions on the slab's top and its underside, and the film was laid on each. The first is the top's, and the second is the underside's, copied to the top. The work is counted from the more stable interface, which is the first, to the lower of the two bare slabs and of the two free films. The structures, the distances and the work before the sides relax are that interface's. The ceramic's surface energy is that of a slab with the lower of those two reconstructions on both sides, by r²SCAN+rVV10, with its own PAW datasets and a smooth cutoff centred on 450 eV. Each material's crystal, the ceramic's surface energy and the metal's were calculated once beforehand, and aren't among this design's timed runs. The crystals are from the DFT code, and a surface energy whose method isn't given above is from the DFT code.", "check_against_measurements": {"summary": "The work of adhesion was compared with published wetting, mostly read at second hand (Samsonov 1980, Xiao 1996, Nicholas 1998, Frage 2002, and others). Nearly all is of liquid drops, whose works were divided by 0.78, the median ratio of the liquids' measured tensions to the calculated surface energies. Only six pairs on these crystals were scored, too few for a verdict. Changes between Ag, Cu, Co and Ni on TiN were 0.89 J/m² off, against 1.68 for predicting none. The one change of substrate was 2.7 J/m² off, against a single doubtful angle for Co on ZrN, so the least change is supported only for a change of metal. On TiN and TiC, Ag, Cu, Co and Sn came out 0.5 to 1.2 J/m² too high. Pairs that reacted in the laboratory or were disputed were left out, though some are allowed here, such as Co on TiC. The angle was not scored, and the height is unchecked. Those six are all on the rock salt structure. Two that were found later, Cu on Mo₂C and Ag on Ti₂SnC, were missed by 0.1 and 0.2 J/m². The second was calculated to wet fully, so its value is just twice silver's surface energy. The other structures are unchecked, as are films of Sb, Bi and compounds.", "properties": {"work of adhesion": {"bar": "missed, with an error in a change of 1.30 J/m² where at most 0.45 was allowed, on 4 independent changes where 8 were needed", "least_change_taken_as_resolved": "1.5 J/m²"}}}, "caution": "Some of these results are doubtful; see the notes after them.", "work_of_adhesion_J_per_m2": 0.93, "work_to_part_J_per_m2": 1.75, "work_to_part_before_sides_relax_J_per_m2": 2.59, "work_to_part_by_PET_MAD_J_per_m2": null, "given_back_as_sides_relax_J_per_m2": null, "contact_angle_degrees": 0, "metal_surface_energy_J_per_m2": 0.47, "ceramic_surface_energy_mean_of_both_faces_J_per_m2": 3.02, "first_layer_above_highest_ceramic_atom_angstrom": 1.9, "first_layer_to_nearest_ceramic_atom": {"Pb–Mo": {"least_angstrom": 2.82, "mean_angstrom": 2.89, "film_atoms": 10, "film_atoms_near_the_least": 10, "near_means_within_angstrom": 0.35}, "Pb–C": {"least_angstrom": 2.63, "mean_angstrom": 3.09, "film_atoms": 10, "film_atoms_near_the_least": 3, "near_means_within_angstrom": 0.35}}, "in_the_top_angstrom_of_a_cell_of_the_bare_face": "2 C and 4 Mo, for the reconstruction under the film", "area_angstrom2": 127.2, "film_principal_strains": [0.0345, 0.002], "angle_as_laid_between_film_shortest_in_plane_bond_and_face_shortest_repeat_degrees": 0.0, "k_mesh": [4, 2, 1], "crystals": ["Mo₂C is indexed in Pbcn, with a = 4.718 Å, b = 6.040 Å, c = 5.197 Å, as DFT relaxed it. It started from the Materials Project's entry mp-1552, which PET-MAD relaxed first."], "structure_relaxed_by_PET_MAD": {"cell_angstrom": [[-7.02, 0.0, 0.0], [0.0, -18.12, 0.0], [0.0, 0.0, 29.903]], "elements": ["Mo", "Mo", "Mo", "Mo", "Mo", "Mo", "C", "C", "C", "C", "C", "C", "Mo", "Mo", "Mo", "Mo", "Mo", "Mo", "Mo", "Mo", "Mo", "Mo", "Mo", "Mo", "C", "C", "C", "C", "C", "C", "Mo", "Mo", "Mo", "Mo", "Mo", "Mo", "Mo", "Mo", "Mo", "Mo", "Mo", "Mo", "C", "C", "C", "C", "C", "C", "Mo", "Mo", "Mo", "Mo", "Mo", "Mo", "Mo", "Mo", "Mo", "Mo", "Mo", "Mo", "C", "C", "C", "C", "C", "C", "Mo", "Mo", "Mo", "Mo", "Mo", "Mo", "Mo", "Mo", "Mo", "Mo", "Mo", "Mo", "C", "C", "C", "C", "C", "C", "Mo", "Mo", "Mo", "Mo", "Mo", "Mo", "Mo", "Mo", "Mo", "Mo", "Mo", "Mo", "C", "C", "C", "C", "C", "C", "Mo", "Mo", "Mo", "Mo", "Mo", "Mo", "Pb", "Pb", "Pb", "Pb", "Pb", "Pb", "Pb", "Pb", "Pb", "Pb", "Pb", "Pb", "Pb", "Pb", "Pb", "Pb", "Pb", "Pb", "Pb", "Pb", "Pb", "Pb", "Pb", "Pb", "Pb", "Pb", "Pb", "Pb", "Pb", "Pb", "Pb", "Pb", "Pb", "Pb", "Pb", "Pb", "Pb", "Pb", "Pb", "Pb"], "positions_angstrom": [[-6.094, -8.302, 5.5], [-6.094, -2.262, 5.5], [-6.094, -14.342, 5.5], [-6.236, -11.321, 5.655], [-6.236, -5.281, 5.655], [-6.236, -17.361, 5.655], [-1.283, -11.378, 5.688], [-1.283, -5.338, 5.688], [-1.283, -17.418, 5.688], [-4.729, -9.807, 5.515], [-4.729, -3.767, 5.515], [-4.729, -15.847, 5.515], [-3.352, -11.323, 6.053], [-3.352, -5.283, 6.053], [-3.352, -17.363, 6.053], [-3.399, -8.304, 6.266], [-3.399, -2.264, 6.266], [-3.399, -14.344, 6.266], [-1.224, -9.769, 7.119], [-1.224, -3.729, 7.119], [-1.224, -15.809, 7.119], [-1.192, -6.74, 7.238], [-1.192, -0.7, 7.238], [-1.192, -12.78, 7.238], [-4.725, -6.781, 5.513], [-4.725, -0.741, 5.513], [-4.725, -12.821, 5.513], [-6.771, -8.296, 7.381], [-6.771, -2.256, 7.381], [-6.771, -14.335, 7.381], [-5.303, -6.77, 7.677], [-5.303, -0.73, 7.677], [-5.303, -12.81, 7.677], [-5.309, -9.838, 7.677], [-5.309, -3.798, 7.677], [-5.309, -15.878, 7.677], [-3.107, -8.266, 8.815], [-3.107, -2.226, 8.815], [-3.107, -14.306, 8.815], [-3.076, -11.364, 8.804], [-3.076, -5.324, 8.804], [-3.076, -17.404, 8.804], [-5.149, -11.341, 9.147], [-5.149, -5.301, 9.147], [-5.149, -17.381, 9.147], [-1.639, -9.799, 9.147], [-1.639, -3.759, 9.147], [-1.639, -15.839, 9.147], [-0.207, -11.344, 9.407], [-0.207, -5.304, 9.407], [-0.207, -17.384, 9.407], [-0.174, -8.324, 9.443], [-0.174, -2.284, 9.443], [-0.174, -14.364, 9.443], [-5.008, -9.798, 10.607], [-5.021, -3.756, 10.593], [-5.011, -15.832, 10.599], [-4.967, -6.756, 10.63], [-4.971, -0.71, 10.63], [-4.966, -12.785, 10.644], [-0.047, -6.799, 10.877], [-0.046, -0.748, 10.876], [-0.042, -12.828, 10.892], [-3.568, -8.314, 10.922], [-3.576, -2.269, 10.906], [-3.569, -14.346, 10.92], [-2.126, -6.795, 11.154], [-2.119, -0.761, 11.155], [-2.111, -12.843, 11.201], [-2.115, -9.813, 11.188], [-2.123, -3.762, 11.166], [-2.127, -15.853, 11.172], [-6.962, -8.329, 12.327], [-6.953, -2.284, 12.314], [-6.924, -14.363, 12.356], [-6.903, -11.378, 12.447], [-6.918, -5.331, 12.378], [-6.902, -17.416, 12.413], [-1.97, -11.333, 12.689], [-1.976, -5.294, 12.637], [-1.972, -17.395, 12.646], [-5.477, -9.81, 12.676], [-5.49, -3.778, 12.66], [-5.472, -15.87, 12.687], [-4.05, -11.355, 12.908], [-4.047, -5.316, 12.878], [-4.045, -17.412, 12.878], [-3.955, -8.348, 12.982], [-3.979, -2.314, 12.958], [-3.973, -14.411, 12.982], [-1.774, -9.724, 14.039], [-1.762, -3.671, 13.948], [-1.734, -15.774, 13.95], [-1.892, -6.83, 14.059], [-1.898, -0.845, 14.034], [-1.864, -12.894, 14.085], [-3.912, -6.758, 14.411], [-3.908, -0.72, 14.406], [-3.895, -12.845, 14.41], [-0.384, -8.223, 14.458], [-0.355, -2.212, 14.493], [-0.348, -14.317, 14.483], [-5.904, -6.732, 14.512], [-5.919, -0.709, 14.526], [-5.912, -12.818, 14.539], [-6.012, -9.698, 14.628], [-6.036, -3.726, 14.601], [-6.02, -15.861, 14.679], [-3.942, -29.109, 16.259], [-5.63, -25.768, 17.215], [-3.715, -21.167, 16.071], [-4.996, -17.915, 17.068], [-6.355, -32.626, 17.334], [-7.663, -29.439, 16.436], [-9.479, -26.126, 16.724], [-7.839, -23.281, 16.332], [-8.141, -17.486, 16.32], [-10.432, -32.949, 16.163], [-7.67, -30.628, 19.425], [-7.607, -27.203, 19.255], [-7.755, -23.596, 19.406], [-6.626, -20.385, 18.925], [-7.567, -16.962, 19.32], [-3.93, -30.935, 19.013], [-4.067, -27.409, 19.551], [-4.254, -23.403, 19.245], [-3.132, -20.153, 19.051], [-3.95, -16.27, 19.536], [-5.774, -29.106, 21.926], [-5.774, -25.482, 21.926], [-5.774, -21.858, 21.926], [-5.774, -18.234, 21.926], [-5.774, -32.73, 21.926], [-9.283, -29.106, 21.926], [-9.283, -25.482, 21.926], [-9.283, -21.858, 21.926], [-9.283, -18.234, 21.926], [-9.283, -32.73, 21.926], [-7.528, -30.918, 24.403], [-7.528, -27.294, 24.403], [-7.528, -23.67, 24.403], [-7.528, -20.046, 24.403], [-7.528, -16.422, 24.403], [-4.019, -30.918, 24.403], [-4.019, -27.294, 24.403], [-4.019, -23.67, 24.403], [-4.019, -20.046, 24.403], [-4.019, -16.422, 24.403]]}, "structure_relaxed_by_DFT": {"cell_angstrom": [[-7.02, 0.0, 0.0], [0.0, -18.12, 0.0], [0.0, 0.0, 29.903]], "elements": ["Mo", "Mo", "Mo", "Mo", "Mo", "Mo", "C", "C", "C", "C", "C", "C", "Mo", "Mo", "Mo", "Mo", "Mo", "Mo", "Mo", "Mo", "Mo", "Mo", "Mo", "Mo", "C", "C", "C", "C", "C", "C", "Mo", "Mo", "Mo", "Mo", "Mo", "Mo", "Mo", "Mo", "Mo", "Mo", "Mo", "Mo", "C", "C", "C", "C", "C", "C", "Mo", "Mo", "Mo", "Mo", "Mo", "Mo", "Mo", "Mo", "Mo", "Mo", "Mo", "Mo", "C", "C", "C", "C", "C", "C", "Mo", "Mo", "Mo", "Mo", "Mo", "Mo", "Mo", "Mo", "Mo", "Mo", "Mo", "Mo", "C", "C", "C", "C", "C", "C", "Mo", "Mo", "Mo", "Mo", "Mo", "Mo", "Mo", "Mo", "Mo", "Mo", "Mo", "Mo", "C", "C", "C", "C", "C", "C", "Mo", "Mo", "Mo", "Mo", "Mo", "Mo", "Pb", "Pb", "Pb", "Pb", "Pb", "Pb", "Pb", "Pb", "Pb", "Pb", "Pb", "Pb", "Pb", "Pb", "Pb", "Pb", "Pb", "Pb", "Pb", "Pb", "Pb", "Pb", "Pb", "Pb", "Pb", "Pb", "Pb", "Pb", "Pb", "Pb", "Pb", "Pb", "Pb", "Pb", "Pb", "Pb", "Pb", "Pb", "Pb", "Pb"], "positions_angstrom": [[-6.094, -8.302, 5.5], [-6.094, -2.262, 5.5], [-6.094, -14.342, 5.5], [-6.236, -11.321, 5.655], [-6.236, -5.281, 5.655], [-6.236, -17.361, 5.655], [-1.283, -11.378, 5.688], [-1.283, -5.338, 5.688], [-1.283, -17.418, 5.688], [-4.729, -9.807, 5.515], [-4.729, -3.767, 5.515], [-4.729, -15.847, 5.515], [-3.352, -11.323, 6.053], [-3.352, -5.283, 6.053], [-3.352, -17.363, 6.053], [-3.399, -8.304, 6.266], [-3.399, -2.264, 6.266], [-3.399, -14.344, 6.266], [-1.224, -9.769, 7.119], [-1.224, -3.729, 7.119], [-1.224, -15.809, 7.119], [-1.192, -6.74, 7.238], [-1.192, -0.7, 7.238], [-1.192, -12.78, 7.238], [-4.725, -6.781, 5.513], [-4.725, -0.741, 5.513], [-4.725, -12.821, 5.513], [-6.771, -8.296, 7.381], [-6.771, -2.256, 7.381], [-6.771, -14.335, 7.381], [-5.303, -6.77, 7.677], [-5.303, -0.73, 7.677], [-5.303, -12.81, 7.677], [-5.309, -9.838, 7.677], [-5.309, -3.798, 7.677], [-5.309, -15.878, 7.677], [-3.107, -8.266, 8.815], [-3.107, -2.226, 8.815], [-3.107, -14.306, 8.815], [-3.076, -11.364, 8.804], [-3.076, -5.324, 8.804], [-3.076, -17.404, 8.804], [-5.149, -11.341, 9.147], [-5.149, -5.301, 9.147], [-5.149, -17.381, 9.147], [-1.639, -9.799, 9.147], [-1.639, -3.759, 9.147], [-1.639, -15.839, 9.147], [-0.207, -11.344, 9.407], [-0.207, -5.304, 9.407], [-0.207, -17.384, 9.407], [-0.174, -8.324, 9.443], [-0.174, -2.284, 9.443], [-0.174, -14.364, 9.443], [-5.02, -9.789, 10.598], [-5.032, -3.749, 10.59], [-5.023, -15.824, 10.593], [-4.973, -6.758, 10.636], [-4.98, -0.713, 10.636], [-4.971, -12.793, 10.634], [-0.051, -6.798, 10.876], [-0.051, -0.748, 10.88], [-0.044, -12.832, 10.891], [-3.567, -8.319, 10.929], [-3.579, -2.273, 10.92], [-3.57, -14.352, 10.924], [-2.13, -6.785, 11.129], [-2.126, -0.746, 11.122], [-2.123, -12.829, 11.165], [-2.114, -9.827, 11.183], [-2.13, -3.778, 11.163], [-2.124, -15.863, 11.169], [-6.975, -8.328, 12.331], [-6.975, -2.286, 12.32], [-6.949, -14.369, 12.353], [-6.922, -11.377, 12.414], [-6.939, -5.331, 12.355], [-6.919, -17.412, 12.395], [-1.981, -11.348, 12.67], [-1.994, -5.307, 12.63], [-1.988, -17.407, 12.632], [-5.501, -9.818, 12.652], [-5.518, -3.782, 12.642], [-5.49, -15.871, 12.671], [-4.065, -11.362, 12.89], [-4.07, -5.332, 12.857], [-4.069, -17.428, 12.842], [-3.992, -8.352, 12.97], [-4.013, -2.323, 12.963], [-3.998, -14.409, 12.971], [-1.809, -9.734, 14.022], [-1.795, -3.669, 13.937], [-1.773, -15.775, 13.934], [-1.912, -6.835, 14.05], [-1.918, -0.838, 14.022], [-1.872, -12.893, 14.067], [-3.916, -6.74, 14.406], [-3.91, -0.711, 14.395], [-3.886, -12.832, 14.408], [-0.402, -8.243, 14.451], [-0.393, -2.217, 14.507], [-0.374, -14.322, 14.484], [-5.915, -6.751, 14.456], [-5.937, -0.743, 14.479], [-5.915, -12.835, 14.502], [-6.032, -9.713, 14.605], [-6.064, -3.721, 14.573], [-6.026, -15.832, 14.649], [-3.949, -29.066, 16.235], [-5.625, -25.929, 17.096], [-3.734, -21.351, 16.077], [-4.89, -17.907, 16.94], [-6.344, -32.573, 17.272], [-7.691, -29.441, 16.373], [-9.421, -26.104, 16.743], [-7.823, -23.288, 16.288], [-8.103, -17.48, 16.288], [-10.417, -32.909, 16.163], [-7.692, -30.57, 19.347], [-7.601, -27.127, 19.313], [-7.623, -23.532, 19.362], [-6.693, -20.188, 18.79], [-7.521, -16.914, 19.284], [-3.962, -30.919, 19.043], [-4.086, -27.336, 19.533], [-4.188, -23.57, 19.207], [-3.233, -20.241, 19.015], [-4.049, -16.305, 19.51], [-5.776, -29.089, 21.826], [-5.776, -25.465, 21.826], [-5.776, -21.841, 21.826], [-5.776, -18.217, 21.826], [-5.776, -32.713, 21.826], [-9.286, -29.089, 21.826], [-9.286, -25.465, 21.826], [-9.286, -21.841, 21.826], [-9.286, -18.217, 21.826], [-9.286, -32.713, 21.826], [-7.531, -30.901, 24.303], [-7.531, -27.277, 24.303], [-7.531, -23.653, 24.303], [-7.531, -20.029, 24.303], [-7.531, -16.405, 24.303], [-4.021, -30.901, 24.303], [-4.021, -27.277, 24.303], [-4.021, -23.653, 24.303], [-4.021, -20.029, 24.303], [-4.021, -16.405, 24.303]]}, "work_of_adhesion_is_capped": "The calculated work to part is larger than the metal's own work of cohesion, so the work of adhesion is the latter. The work to part is the interface's, and a margin of under about 0.1 J/m² doesn't settle which would break first.", "notes_on_the_results": {"warnings": ["The first layer's atoms have moved sideways against one another by 1.2 Å in rms, so that layer has turned or rearranged under the rest of the film, and the results are for that structure.", "The film lies on a reconstruction that, when bare, is 0.17 J/m² above the other. The work to part assumes that the face has time to rebuild as it's bared, and would be 1.92 J/m² if it hadn't. A film that is laid cold may stay on the lower reconstruction, where it takes 1.62 J/m² to part.", "The face's reconstructions come from short searches, so the film or the bare face may prefer yet another."], "why_null": "work_to_part_by_PET_MAD_J_per_m2 and given_back_as_sides_relax_J_per_m2 weren't calculated for the slabs that give the work to part."}, "run_times": ["search of a film's placings with PET-MAD (148 atoms): 119 s on 16 vCPUs (Intel Xeon).", "r²SCAN+rVV10 relaxation of a slab, 5 runs (40 to 148 atoms): 46 to 646 s each on 16 vCPUs (AMD EPYC, Intel Xeon).", "r²SCAN+rVV10 single point of a bare slab, 2 runs (108 atoms): 135 to 200 s each on 16 vCPUs (Intel Xeon).", "r²SCAN+rVV10 single point of a bare film in the DFT code, 2 runs (40 atoms): 38 to 64 s each on 16 vCPUs (Intel Xeon).", "r²SCAN+rVV10 single point of a joined cell, 2 runs (148 atoms): 176 to 205 s each on 16 vCPUs (Intel Xeon).", "search of a film's placings with PET-MAD (148 atoms): 207 s on 16 vCPUs (AMD EPYC).", "r²SCAN+rVV10 relaxation of a joined cell (148 atoms): 1,695 s on 16 vCPUs (Intel Xeon).", "r²SCAN+rVV10 relaxation of a bare slab, 2 runs (108 atoms): 226 to 871 s each on 16 vCPUs (Intel Xeon).", "r²SCAN+rVV10 relaxation of a bare film in the DFT code, 3 runs (40 atoms): 120 to 1,711 s each on 16 vCPUs (Intel Xeon)."]}